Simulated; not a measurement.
{"formula": "Mg6Bi2PN", "space_group": "Fm-3m", "property": "relaxed structure and formation energy", "method": {"name": "r²SCAN", "program": "our DFT code", "known_error": "On compounds other than oxides and halides in our tests, it missed measured formation enthalpies by 0.06 eV per atom and volumes by 1.6% on average. Its competing phases and elements may have used one too. Put on one zero, their energies agreed within 0.13 meV per atom in nine of ten, but about one magnetic run in fifty ended in another state."}, "notes": ["A learned potential took the relaxation's first steps, and DFT finished it. No distortion of lower symmetry was looked for, except any that an order of spins or orbitals brings, so the crystal may be unstable against one.", "The values with spin–orbit coupling rest on a further run, with no atom moved. All the others leave it out. In our tests on six compounds, our DFT code and VASP differed by 0.01 eV per atom on average in the coupling's effect on the formation energy.", "The hull is built from a list of measured and predicted phases of these elements, in the same method. Most of those were relaxed by a learned potential and then loosely by DFT, which in a few left the potential's cell as it was.", "Without spin–orbit coupling, which lowers free atoms of Tl, Pb, Bi and Po, the cohesive energy is too high.", "Our list of phases has no other structure of this formula, so none was compared.", "The relaxed crystal is itself among the listed phases, one from the Materials Project.", "Its two gaps alone don't show whether spin–orbit coupling has inverted the bands.", "Without spin–orbit coupling, the gap in r²SCAN of a compound of Pb, Bi or Po can be far wider than the real one, as it is in PbTe and Bi₂Te₃.", "With spin–orbit coupling a gap in r²SCAN is usually too narrow, unless the bands are inverted, so it needn't be nearer the real one than the gap without."], "values": {"formation_energy_eV_per_atom": -0.573, "energy_above_hull_meV_per_atom": 35, "cohesive_energy_eV_per_atom": 2.87, "band_gap_eV": 0.92, "gap_is_direct": true, "least_direct_gap_eV": 0.92, "density_g_per_cm3": 5.07, "volume_Å3_per_atom": 19.94, "magnetic_order": "none", "formation_energy_with_spin_orbit_eV_per_atom": -0.556, "band_gap_with_spin_orbit_eV": 0.55, "least_direct_gap_with_spin_orbit_eV": 0.55, "dimensions_of_bonding": 3, "is_polar": false, "nearest_neighbours_Å": {"Mg–N": 2.13, "Mg–P": 2.5, "Mg–Bi": 3.28}, "neighbours": {"Mg": "1 N at 2.13 Å, 1 P at 2.50 Å (N–Mg–P 180°), 4 Mg at 3.02 Å and 4 Bi at 3.28 Å", "Bi": "12 Mg at 3.28 Å [cuboctahedron]", "P": "6 Mg at 2.50 Å [PMg₆ octahedron]", "N": "6 Mg at 2.13 Å [NMg₆ octahedron]"}, "lowest_mixture_of_other_formulas": [{"formula": "Mg3Bi2", "space_group": "Ia-3", "share_of_atoms": 0.5, "formation_energy_eV_per_atom": -0.324, "structure_is_from": "the Materials Project"}, {"formula": "Mg3PN", "space_group": "Pnma", "share_of_atoms": 0.5, "formation_energy_eV_per_atom": -0.893, "structure_is_by_analogy": true}], "energy_above_that_mixture_meV_per_atom": 35}, "structure": {"cell": {"a": 9.273}, "sites": [["Mg", "24e", 0.27, 0, 0], ["Bi", "8c", 0.25, 0.25, 0.25], ["P", "4a", 0, 0, 0], ["N", "4b", 0.5, 0.5, 0.5]], "relaxed_in": "r²SCAN", "before_relaxation": {"source": "a calculated one from the Materials Project", "space_group": "Fm-3m", "cell": {"a": 9.351}, "sites": [["Mg", "24e", 0.2699, 0, 0], ["Bi", "8c", 0.25, 0.25, 0.25], ["P", "4a", 0, 0, 0], ["N", "4b", 0.5, 0.5, 0.5]]}}, "notes_on_the_results": {"notes": ["The formation energy is relative to hcp Mg, rhombohedral Bi, black P (measured enthalpies usually start from red P or else from white P, which lies higher) and N₂ molecules.", "No moments survive from a start with parallel spins.", "The band gap is direct, at Γ."]}, "run_times": {"relaxation_and_ground_state": ["Our DFT code, r²SCAN single point, 3 runs (10 atoms): from 5 s (4×4×4 k-mesh) to 10 s (4×4×4 k-mesh, spin-polarised) on 4 vCPUs (AMD EPYC), summing to 22 s.", "Our DFT code, r²SCAN relaxation (10 atoms, 5×5×5 k-mesh, 5 steps): 10 s on 4 vCPUs (AMD EPYC).", "Our DFT code, r²SCAN single point with band energies, 2 runs (10 atoms, 5×5×5 k-mesh): 7 s (bands at 2 k-points) and 8 s (bands at 29 k-points) on 4 vCPUs (AMD EPYC).", "Our DFT code, r²SCAN+SOC single point with band energies (10 atoms, 4×4×4 k-mesh, bands at 6 k-points): 16 s on 4 vCPUs (AMD EPYC).", "Our DFT code, r²SCAN+SOC single point with band energies (10 atoms, 4×4×4 k-mesh, with a search for the band edges over many further k-points): 7 s on 16 vCPUs (AMD EPYC).", "Together these used 6.1 vCPU-minutes."]}}